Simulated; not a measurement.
{"material": "amorphous Lu₀.₈Al₀.₂O₁.₅ on GaN", "family": "amorphous insulators on GaN and silicon carbide", "design": {"channel": "GaN", "host": "Lu", "guest": "Al", "share": 0.2, "nitrogen": 0}, "what": "one periodic stack of amorphous Lu₀.₈Al₀.₂O₁.₅ and GaN(0001), with two interfaces", "formula": "Al9Ga120Lu35H18N120O75", "method": "Quenched from the melt with the learned potential PET-MAD, and partly relaxed in r²SCAN with the channel's inner planes held. The barriers use this stack's line-up, HSE06 edges for the channel, and dielectric-dependent PBE0 edges for the vibrating glass. The channel is two mirrored halves, whose backs are capped with hydrogen and face each other across a gap.", "check_against_measurements": {"summary": "Barriers for holes were compared with 18 photoemission values from three groups, mostly of simple oxides on GaN. A change of insulator within one group's values was 0.63 eV off, against 1.03 eV for predicting no change, but among the metal oxides alone it was hardly better than predicting no change. Barriers for electrons failed the same check (1.6 eV off, no better than no change), and oxynitrides, the interface's own dipole and the other properties are unchecked.", "properties": {"barrier for holes": {"bar": "missed, with an error in a change of 0.63 eV, where 0.5 was allowed and predicting no change gives 1.03", "least_change_taken_as_resolved": "0.65 eV"}}, "failed": {"barrier for electrons": "an error in a change of 1.63 eV, against a bar of 0.50 and 1.60 for predicting no change"}}, "known_limit": "Against 12 measured cases on GaN and SiC, ten of this method's conduction edges were within about 0.8 eV, as often high as low. MgO's was about 3 eV too low, and that of an oxide of Al and Ti 1.5 eV too high. So a change in the barrier for electrons between insulators was no better than predicting none.", "caveats": ["By our own rule, a cell is partly crystallised if its cations' strongest Bragg peak is over half a perfect crystal's. Glassy ones have 0.15 to 0.4 of it, and some lie between.", "The hybrid's gaps of these glasses can miss those of real films by about 2 eV either way. Silica's is 9.9 eV against a measured 8.9 (Afanas'ev and Stesmans, 2000), and MgO's barriers on GaN are 2.3 eV for holes and 0.1 for electrons, against a measured 1.2 and 2.8 (Supardan and colleagues, 2019)."], "quench_ps": 13.8, "partly_crystallised": false, "strongest_bragg_peak_of_the_cations": 0.204, "barriers_ev": {"electrons": 1.26, "holes": 1.316}, "r2scan_gap_at_one_k_point_ev": 2.401, "largest_force_left_ev_angstrom": 0.105, "structure_from_learned_potential": {"lattice_angstrom": [[9.567, 5.524, 0.0], [-9.567, 5.524, 0.0], [0.0, 0.0, 45.056]], "sites_fractional": [["Ga", 0.0047, 0.5028, 0.6231], ["Ga", 0.1639, 0.8371, 0.6219], ["Ga", 0.9992, 0.0035, 0.622], ["Ga", 0.1687, 0.3359, 0.6205], ["Ga", 0.3365, 0.6741, 0.6227], ["Ga", 0.3359, 0.1712, 0.6234], ["Ga", 0.5023, 0.5051, 0.6216], ["Ga", 0.6709, 0.8378, 0.6218], ["Ga", 0.5008, 0.0045, 0.622], ["Ga", 0.6672, 0.3401, 0.6209], ["Ga", 0.8366, 0.6715, 0.625], ["Ga", 0.8298, 0.1661, 0.6226], ["N", 0.1677, 0.6707, 0.6085], ["N", 0.3335, 0.0042, 0.6088], ["N", 0.1692, 0.1692, 0.6083], ["N", 0.3343, 0.5057, 0.6083], ["N", 0.5028, 0.8384, 0.6084], ["N", 0.4989, 0.3372, 0.6075], ["N", 0.6706, 0.6691, 0.6088], ["N", 0.8344, 0.0035, 0.6073], ["N", 0.6663, 0.1712, 0.6082], ["N", 0.8392, 0.5068, 0.6093], ["N", 0.9973, 0.8356, 0.6084], ["N", 0.9998, 0.334, 0.6089], ["Ga", 0.1667, 0.667, 0.5652], ["Ga", 0.3334, 0.0008, 0.5652], ["Ga", 0.1672, 0.1665, 0.5649], ["Ga", 0.3338, 0.5011, 0.5648], ["Ga", 0.5004, 0.8339, 0.565], ["Ga", 0.4994, 0.3335, 0.5647], ["Ga", 0.6679, 0.667, 0.5653], ["Ga", 0.8336, 0.0004, 0.5646], ["Ga", 0.6667, 0.167, 0.5649], ["Ga", 0.8347, 0.5018, 0.5655], ["Ga", 0.999, 0.8331, 0.5651], ["Ga", 0.9995, 0.3333, 0.5651], ["N", 0.0, 0.5, 0.5509], ["N", 0.1667, 0.8333, 0.5509], ["N", 0.0, 0.0, 0.5509], ["N", 0.1667, 0.3333, 0.5509], ["N", 0.3333, 0.6667, 0.5509], ["N", 0.3333, 0.1667, 0.5509], ["N", 0.5, 0.5, 0.5509], ["N", 0.6667, 0.8333, 0.5509], ["N", 0.5, 0.0, 0.5509], ["N", 0.6667, 0.3333, 0.5509], ["N", 0.8333, 0.6667, 0.5509], ["N", 0.8333, 0.1667, 0.5509], ["Ga", 0.0, 0.5, 0.5074], ["Ga", 0.1667, 0.8333, 0.5074], ["Ga", 0.0, 0.0, 0.5074], ["Ga", 0.1667, 0.3333, 0.5074], ["Ga", 0.3333, 0.6667, 0.5074], ["Ga", 0.3333, 0.1667, 0.5074], ["Ga", 0.5, 0.5, 0.5074], ["Ga", 0.6667, 0.8333, 0.5074], ["Ga", 0.5, 0.0, 0.5074], ["Ga", 0.6667, 0.3333, 0.5074], ["Ga", 0.8333, 0.6667, 0.5074], ["Ga", 0.8333, 0.1667, 0.5074], ["N", 0.1667, 0.6667, 0.4932], ["N", 0.3333, 1.0, 0.4932], ["N", 0.1667, 0.1667, 0.4932], ["N", 0.3333, 0.5, 0.4932], ["N", 0.5, 0.8333, 0.4932], ["N", 0.5, 0.3333, 0.4932], ["N", 0.6667, 0.6667, 0.4932], ["N", 0.8333, 1.0, 0.4932], ["N", 0.6667, 0.1667, 0.4932], ["N", 0.8333, 0.5, 0.4932], ["N", 0.0, 0.8333, 0.4932], ["N", 1.0, 0.3333, 0.4932], ["Ga", 0.1667, 0.6667, 0.4498], ["Ga", 0.3333, 1.0, 0.4498], ["Ga", 0.1667, 0.1667, 0.4498], ["Ga", 0.3333, 0.5, 0.4498], ["Ga", 0.5, 0.8333, 0.4498], ["Ga", 0.5, 0.3333, 0.4498], ["Ga", 0.6667, 0.6667, 0.4498], ["Ga", 0.8333, 1.0, 0.4498], ["Ga", 0.6667, 0.1667, 0.4498], ["Ga", 0.8333, 0.5, 0.4498], ["Ga", 0.0, 0.8333, 0.4498], ["Ga", 1.0, 0.3333, 0.4498], ["N", 0.0, 0.5, 0.4356], ["N", 0.1667, 0.8333, 0.4356], ["N", 0.0, 0.0, 0.4356], ["N", 0.1667, 0.3333, 0.4356], ["N", 0.3333, 0.6667, 0.4356], ["N", 0.3333, 0.1667, 0.4356], ["N", 0.5, 0.5, 0.4356], ["N", 0.6667, 0.8333, 0.4356], ["N", 0.5, 0.0, 0.4356], ["N", 0.6667, 0.3333, 0.4356], ["N", 0.8333, 0.6667, 0.4356], ["N", 0.8333, 0.1667, 0.4356], ["Ga", 0.0, 0.5, 0.3922], ["Ga", 0.1667, 0.8333, 0.3922], ["Ga", 0.0, 0.0, 0.3922], ["Ga", 0.1667, 0.3333, 0.3922], ["Ga", 0.3333, 0.6667, 0.3922], ["Ga", 0.3333, 0.1667, 0.3922], ["Ga", 0.5, 0.5, 0.3922], ["Ga", 0.6667, 0.8333, 0.3922], ["Ga", 0.5, 0.0, 0.3922], ["Ga", 0.6667, 0.3333, 0.3922], ["Ga", 0.8333, 0.6667, 0.3922], ["Ga", 0.8333, 0.1667, 0.3922], ["N", 0.1667, 0.6667, 0.3779], ["N", 0.3333, 1.0, 0.3779], ["N", 0.1667, 0.1667, 0.3779], ["N", 0.3333, 0.5, 0.3779], ["N", 0.5, 0.8333, 0.3779], ["N", 0.5, 0.3333, 0.3779], ["N", 0.6667, 0.6667, 0.3779], ["N", 0.8333, 1.0, 0.3779], ["N", 0.6667, 0.1667, 0.3779], ["N", 0.8333, 0.5, 0.3779], ["N", 0.0, 0.8333, 0.3779], ["N", 1.0, 0.3333, 0.3779], ["H", 0.3333, 1.0, 0.3553], ["H", 0.1667, 0.1667, 0.3553], ["H", 0.3333, 0.5, 0.3553], ["H", 0.5, 0.8333, 0.3553], ["H", 0.6667, 0.6667, 0.3553], ["H", 0.6667, 0.1667, 0.3553], ["H", 0.8333, 0.5, 0.3553], ["H", 0.0, 0.8333, 0.3553], ["H", 1.0, 0.3333, 0.3553], ["Ga", 0.0043, 0.5013, 0.0026], ["Ga", 0.1685, 0.831, 0.0008], ["Ga", 0.0005, 0.0013, 0.002], ["Ga", 0.1633, 0.3294, 0.9987], ["Ga", 0.33, 0.6646, 0.0005], ["Ga", 0.3313, 0.1648, 0.9989], ["Ga", 0.4979, 0.4988, 0.0006], ["Ga", 0.6702, 0.8404, 0.0014], ["Ga", 0.5011, 0.0065, 0.0005], ["Ga", 0.669, 0.3342, 0.0022], ["Ga", 0.8372, 0.6654, 0.0007], ["Ga", 0.8337, 0.1732, 0.9997], ["N", 0.169, 0.6677, 0.0159], ["N", 0.3335, 0.001, 0.0144], ["N", 0.1686, 0.1671, 0.0147], ["N", 0.332, 0.4991, 0.0141], ["N", 0.4988, 0.8353, 0.0134], ["N", 0.4995, 0.332, 0.0137], ["N", 0.6682, 0.6688, 0.0132], ["N", 0.8351, 0.0064, 0.0147], ["N", 0.6675, 0.1683, 0.0153], ["N", 0.8341, 0.4996, 0.0157], ["N", 0.0007, 0.8326, 0.0145], ["N", 0.0001, 0.3327, 0.0148], ["Ga", 0.1673, 0.6671, 0.0584], ["Ga", 0.3334, 0.0005, 0.0576], ["Ga", 0.1676, 0.1674, 0.0576], ["Ga", 0.3326, 0.4995, 0.0574], ["Ga", 0.4994, 0.8335, 0.0574], ["Ga", 0.4994, 0.3326, 0.0575], ["Ga", 0.667, 0.6668, 0.0574], ["Ga", 0.8339, 0.0015, 0.0579], ["Ga", 0.6672, 0.1666, 0.0582], ["Ga", 0.8335, 0.5001, 0.0584], ["Ga", 0.0003, 0.8331, 0.0578], ["Ga", 0.0002, 0.3327, 0.0578], ["N", 0.0, 0.5, 0.0718], ["N", 0.1667, 0.8333, 0.0718], ["N", 0.0, 0.0, 0.0718], ["N", 0.1667, 0.3333, 0.0718], ["N", 0.3333, 0.6667, 0.0718], ["N", 0.3333, 0.1667, 0.0718], ["N", 0.5, 0.5, 0.0718], ["N", 0.6667, 0.8333, 0.0718], ["N", 0.5, 0.0, 0.0718], ["N", 0.6667, 0.3333, 0.0718], ["N", 0.8333, 0.6667, 0.0718], ["N", 0.8333, 0.1667, 0.0718], ["Ga", 0.0, 0.5, 0.1153], ["Ga", 0.1667, 0.8333, 0.1153], ["Ga", 0.0, 0.0, 0.1153], ["Ga", 0.1667, 0.3333, 0.1153], ["Ga", 0.3333, 0.6667, 0.1153], ["Ga", 0.3333, 0.1667, 0.1153], ["Ga", 0.5, 0.5, 0.1153], ["Ga", 0.6667, 0.8333, 0.1153], ["Ga", 0.5, 0.0, 0.1153], ["Ga", 0.6667, 0.3333, 0.1153], ["Ga", 0.8333, 0.6667, 0.1153], ["Ga", 0.8333, 0.1667, 0.1153], ["N", 0.1667, 0.6667, 0.1295], ["N", 0.3333, 1.0, 0.1295], ["N", 0.1667, 0.1667, 0.1295], ["N", 0.3333, 0.5, 0.1295], ["N", 0.5, 0.8333, 0.1295], ["N", 0.5, 0.3333, 0.1295], ["N", 0.6667, 0.6667, 0.1295], ["N", 0.8333, 1.0, 0.1295], ["N", 0.6667, 0.1667, 0.1295], ["N", 0.8333, 0.5, 0.1295], ["N", 0.0, 0.8333, 0.1295], ["N", 1.0, 0.3333, 0.1295], ["Ga", 0.1667, 0.6667, 0.1729], ["Ga", 0.3333, 1.0, 0.1729], ["Ga", 0.1667, 0.1667, 0.1729], ["Ga", 0.3333, 0.5, 0.1729], ["Ga", 0.5, 0.8333, 0.1729], ["Ga", 0.5, 0.3333, 0.1729], ["Ga", 0.6667, 0.6667, 0.1729], ["Ga", 0.8333, 1.0, 0.1729], ["Ga", 0.6667, 0.1667, 0.1729], ["Ga", 0.8333, 0.5, 0.1729], ["Ga", 0.0, 0.8333, 0.1729], ["Ga", 1.0, 0.3333, 0.1729], ["N", 0.0, 0.5, 0.1871], ["N", 0.1667, 0.8333, 0.1871], ["N", 0.0, 0.0, 0.1871], ["N", 0.1667, 0.3333, 0.1871], ["N", 0.3333, 0.6667, 0.1871], ["N", 0.3333, 0.1667, 0.1871], ["N", 0.5, 0.5, 0.1871], ["N", 0.6667, 0.8333, 0.1871], ["N", 0.5, 0.0, 0.1871], ["N", 0.6667, 0.3333, 0.1871], ["N", 0.8333, 0.6667, 0.1871], ["N", 0.8333, 0.1667, 0.1871], ["Ga", 0.0, 0.5, 0.2306], ["Ga", 0.1667, 0.8333, 0.2306], ["Ga", 0.0, 0.0, 0.2306], ["Ga", 0.1667, 0.3333, 0.2306], ["Ga", 0.3333, 0.6667, 0.2306], ["Ga", 0.3333, 0.1667, 0.2306], ["Ga", 0.5, 0.5, 0.2306], ["Ga", 0.6667, 0.8333, 0.2306], ["Ga", 0.5, 0.0, 0.2306], ["Ga", 0.6667, 0.3333, 0.2306], ["Ga", 0.8333, 0.6667, 0.2306], ["Ga", 0.8333, 0.1667, 0.2306], ["N", 0.1667, 0.6667, 0.2448], ["N", 0.3333, 1.0, 0.2448], ["N", 0.1667, 0.1667, 0.2448], ["N", 0.3333, 0.5, 0.2448], ["N", 0.5, 0.8333, 0.2448], ["N", 0.5, 0.3333, 0.2448], ["N", 0.6667, 0.6667, 0.2448], ["N", 0.8333, 1.0, 0.2448], ["N", 0.6667, 0.1667, 0.2448], ["N", 0.8333, 0.5, 0.2448], ["N", 0.0, 0.8333, 0.2448], ["N", 1.0, 0.3333, 0.2448], ["H", 0.3333, 1.0, 0.2674], ["H", 0.1667, 0.1667, 0.2674], ["H", 0.3333, 0.5, 0.2674], ["H", 0.5, 0.8333, 0.2674], ["H", 0.6667, 0.6667, 0.2674], ["H", 0.6667, 0.1667, 0.2674], ["H", 0.8333, 0.5, 0.2674], ["H", 0.0, 0.8333, 0.2674], ["H", 1.0, 0.3333, 0.2674], ["Lu", 0.8129, 0.6237, 0.754], ["Lu", 0.6763, 0.6826, 0.9379], ["O", 0.4383, 0.2166, 0.7285], ["O", 0.6403, 0.5069, 0.7233], ["O", 0.3562, 0.2027, 0.665], ["O", 0.617, 0.2747, 0.8249], ["Lu", 0.4971, 0.3197, 0.9326], ["O", 0.5219, 0.0321, 0.9594], ["O", 0.441, 0.182, 0.8663], ["O", 0.1536, 0.3234, 0.959], ["O", 0.8128, 0.087, 0.7212], ["O", 0.8254, 0.6316, 0.9597], ["Lu", 0.9593, 0.9532, 0.8734], ["Lu", 0.1453, 0.9777, 0.9375], ["Lu", 0.1971, 0.248, 0.8699], ["O", 0.2635, 0.9362, 0.8321], ["O", 0.785, 0.9614, 0.8527], ["O", 0.5352, 0.6404, 0.8481], ["Al", 0.6812, 0.0235, 0.8704], ["Lu", 0.6552, 0.6707, 0.6908], ["O", 0.8164, 0.1795, 0.958], ["Lu", 0.186, 0.5107, 0.6897], ["O", 0.72, 0.4573, 0.8616], ["Lu", 0.3901, 0.6939, 0.8744], ["O", 0.9163, 0.5004, 0.9103], ["O", 0.5061, 0.917, 0.8569], ["Lu", 0.8417, 0.4853, 0.6881], ["Lu", 0.8701, 0.6462, 0.8876], ["Al", 0.3457, 0.349, 0.6764], ["O", 0.7362, 0.2896, 0.7114], ["Lu", 0.4027, 0.5276, 0.8052], ["O", 0.2199, 0.0767, 0.7825], ["Lu", 0.0237, 0.8828, 0.693], ["O", 0.067, 0.3476, 0.7207], ["O", 0.7154, 0.0712, 0.804], ["O", 0.0892, 0.08, 0.837], ["O", 0.2872, 0.6397, 0.8316], ["O", 0.1763, 0.061, 0.8933], ["O", 0.1928, 0.4526, 0.7881], ["Lu", 0.8798, 0.9789, 0.7484], ["O", 0.6742, 0.0206, 0.9111], ["O", 0.3679, 0.3558, 0.8363], ["O", 0.6117, 0.2323, 0.9087], ["O", 0.6761, 0.8345, 0.6622], ["Al", 0.6568, 0.1861, 0.7974], ["O", 0.3426, 0.8213, 0.9049], ["O", 0.066, 0.0819, 0.723], ["O", 0.3207, 0.6634, 0.9589], ["O", 0.9959, 0.9981, 0.9612], ["O", 0.8872, 0.9212, 0.7938], ["Lu", 0.3063, 0.8406, 0.6881], ["Al", 0.1271, 0.4874, 0.8217], ["O", 0.1742, 0.8281, 0.9602], ["Lu", 0.7111, 0.7774, 0.8194], ["O", 0.8423, 0.6765, 0.6679], ["O", 0.5165, 0.7507, 0.7902], ["Lu", 0.4078, 0.8652, 0.8123], ["Lu", 0.1444, 0.6669, 0.9283], ["Lu", 0.3071, 0.4796, 0.9343], ["O", 0.1913, 0.5199, 0.8982], ["O", 0.4784, 0.0751, 0.7883], ["Lu", 0.3817, 0.1749, 0.8181], ["Lu", 0.6491, 0.9733, 0.6901], ["O", 0.3292, 0.6874, 0.6636], ["Lu", 0.5309, 0.4714, 0.8697], ["O", 0.8459, 0.8328, 0.9103], ["Lu", 0.9908, 0.1706, 0.6879], ["O", 0.8156, 0.1433, 0.6628], ["Al", 0.4723, 0.3861, 0.736], ["Al", 0.6306, 0.263, 0.8672], ["O", 0.9998, 0.5164, 0.9626], ["Lu", 0.0677, 0.8964, 0.8078], ["Lu", 0.8714, 0.0484, 0.9337], ["O", 0.4941, 0.008, 0.664], ["O", 0.4938, 0.491, 0.9593], ["Lu", 0.4397, 0.7759, 0.7468], ["O", 0.3397, 0.3938, 0.7138], ["O", 0.1855, 0.337, 0.6632], ["O", 0.2429, 0.6675, 0.7232], ["O", 0.0789, 0.3288, 0.8426], ["O", 0.502, 0.6784, 0.9122], ["O", 0.6619, 0.5234, 0.9099], ["Lu", 0.2989, 0.9619, 0.8781], ["O", 0.488, 0.5054, 0.663], ["O", 0.9879, 0.5021, 0.8377], ["Lu", 0.9249, 0.1259, 0.8165], ["O", 0.6796, 0.8593, 0.9602], ["O", 0.5926, 0.7862, 0.7188], ["O", 0.1553, 0.8494, 0.6625], ["O", 0.0135, 0.4939, 0.6649], ["O", 0.8507, 0.7908, 0.7254], ["O", 0.9733, 0.1862, 0.7718], ["Lu", 0.9735, 0.3683, 0.8795], ["Lu", 0.3345, 0.0231, 0.7515], ["O", 0.2815, 0.8071, 0.7718], ["O", 0.3288, 0.1546, 0.9575], ["O", 0.7593, 0.2074, 0.8647], ["O", 0.957, 0.5653, 0.7309], ["O", 0.0036, 0.0156, 0.6626], ["O", 0.1679, 0.8622, 0.7237], ["O", 0.895, 0.7669, 0.846], ["O", 0.405, 0.3944, 0.7707], ["O", 0.009, 0.7165, 0.7787], ["O", 0.7844, 0.3461, 0.7803], ["Al", 0.6648, 0.1615, 0.9383], ["O", 0.9897, 0.169, 0.8947], ["Lu", 0.1788, 0.2893, 0.7536], ["Lu", 0.8045, 0.4879, 0.8171], ["Lu", 0.875, 0.2936, 0.7433], ["O", 0.0872, 0.795, 0.9001], ["O", 0.7069, 0.5994, 0.7968], ["Lu", 0.4949, 0.8464, 0.9376], ["Lu", 0.539, 0.1963, 0.6898], ["Al", 0.8433, 0.4879, 0.9468], ["O", 0.687, 0.3348, 0.9596], ["Al", 0.1216, 0.7096, 0.7476], ["O", 0.664, 0.3606, 0.661], ["O", 0.4705, 0.9621, 0.7217], ["O", 0.367, 0.3678, 0.9019]]}, "structure_after_r2scan": {"lattice_angstrom": [[9.567, 5.524, 0.0], [-9.567, 5.524, 0.0], [0.0, 0.0, 45.056]], "sites_fractional": [["Ga", 0.0043, 0.5015, 0.6228], ["Ga", 0.1651, 0.836, 0.6218], ["Ga", 0.9997, 0.0011, 0.6219], ["Ga", 0.1696, 0.3347, 0.6206], ["Ga", 0.3363, 0.6711, 0.6226], ["Ga", 0.3365, 0.1703, 0.6233], ["Ga", 0.5037, 0.5043, 0.622], ["Ga", 0.6703, 0.8359, 0.6225], ["Ga", 0.5014, 0.0033, 0.6218], ["Ga", 0.6673, 0.3379, 0.6207], ["Ga", 0.8369, 0.6697, 0.625], ["Ga", 0.8315, 0.1648, 0.6224], ["N", 0.1682, 0.6693, 0.6084], ["N", 0.3344, 0.0036, 0.6086], ["N", 0.1695, 0.1678, 0.6083], ["N", 0.3355, 0.504, 0.6082], ["N", 0.5028, 0.8367, 0.6085], ["N", 0.4997, 0.3366, 0.6075], ["N", 0.6712, 0.6684, 0.6089], ["N", 0.8343, 0.0008, 0.6074], ["N", 0.6675, 0.1696, 0.608], ["N", 0.8389, 0.5051, 0.609], ["N", 0.9982, 0.8336, 0.6082], ["N", 0.0012, 0.3333, 0.6087], ["Ga", 0.1668, 0.6669, 0.5653], ["Ga", 0.3336, 0.0009, 0.5652], ["Ga", 0.1673, 0.1664, 0.565], ["Ga", 0.3339, 0.501, 0.565], ["Ga", 0.5005, 0.8338, 0.5652], ["Ga", 0.4994, 0.3335, 0.5648], ["Ga", 0.668, 0.667, 0.5655], ["Ga", 0.8334, 0.9999, 0.5649], ["Ga", 0.6668, 0.1668, 0.5649], ["Ga", 0.8347, 0.5018, 0.5655], ["Ga", 0.999, 0.8328, 0.5652], ["Ga", 0.9997, 0.3332, 0.5652], ["N", 0.0, 0.5, 0.5509], ["N", 0.1667, 0.8333, 0.5509], ["N", 0.0, 0.0, 0.5509], ["N", 0.1667, 0.3333, 0.5509], ["N", 0.3333, 0.6667, 0.5509], ["N", 0.3333, 0.1667, 0.5509], ["N", 0.5, 0.5, 0.5509], ["N", 0.6667, 0.8333, 0.5509], ["N", 0.5, 0.0, 0.5509], ["N", 0.6667, 0.3333, 0.5509], ["N", 0.8333, 0.6667, 0.5509], ["N", 0.8333, 0.1667, 0.5509], ["Ga", 0.0, 0.5, 0.5074], ["Ga", 0.1667, 0.8333, 0.5074], ["Ga", 0.0, 0.0, 0.5074], ["Ga", 0.1667, 0.3333, 0.5074], ["Ga", 0.3333, 0.6667, 0.5074], ["Ga", 0.3333, 0.1667, 0.5074], ["Ga", 0.5, 0.5, 0.5074], ["Ga", 0.6667, 0.8333, 0.5074], ["Ga", 0.5, 0.0, 0.5074], ["Ga", 0.6667, 0.3333, 0.5074], ["Ga", 0.8333, 0.6667, 0.5074], ["Ga", 0.8333, 0.1667, 0.5074], ["N", 0.1667, 0.6667, 0.4932], ["N", 0.3333, 1.0, 0.4932], ["N", 0.1667, 0.1667, 0.4932], ["N", 0.3333, 0.5, 0.4932], ["N", 0.5, 0.8333, 0.4932], ["N", 0.5, 0.3333, 0.4932], ["N", 0.6667, 0.6667, 0.4932], ["N", 0.8333, 1.0, 0.4932], ["N", 0.6667, 0.1667, 0.4932], ["N", 0.8333, 0.5, 0.4932], ["N", 0.0, 0.8333, 0.4932], ["N", 1.0, 0.3333, 0.4932], ["Ga", 0.1667, 0.6667, 0.4498], ["Ga", 0.3333, 1.0, 0.4498], ["Ga", 0.1667, 0.1667, 0.4498], ["Ga", 0.3333, 0.5, 0.4498], ["Ga", 0.5, 0.8333, 0.4498], ["Ga", 0.5, 0.3333, 0.4498], ["Ga", 0.6667, 0.6667, 0.4498], ["Ga", 0.8333, 1.0, 0.4498], ["Ga", 0.6667, 0.1667, 0.4498], ["Ga", 0.8333, 0.5, 0.4498], ["Ga", 0.0, 0.8333, 0.4498], ["Ga", 1.0, 0.3333, 0.4498], ["N", 0.0, 0.5, 0.4356], ["N", 0.1667, 0.8333, 0.4356], ["N", 0.0, 0.0, 0.4356], ["N", 0.1667, 0.3333, 0.4356], ["N", 0.3333, 0.6667, 0.4356], ["N", 0.3333, 0.1667, 0.4356], ["N", 0.5, 0.5, 0.4356], ["N", 0.6667, 0.8333, 0.4356], ["N", 0.5, 0.0, 0.4356], ["N", 0.6667, 0.3333, 0.4356], ["N", 0.8333, 0.6667, 0.4356], ["N", 0.8333, 0.1667, 0.4356], ["Ga", 0.0, 0.5, 0.3922], ["Ga", 0.1667, 0.8333, 0.3922], ["Ga", 0.0, 0.0, 0.3922], ["Ga", 0.1667, 0.3333, 0.3922], ["Ga", 0.3333, 0.6667, 0.3922], ["Ga", 0.3333, 0.1667, 0.3922], ["Ga", 0.5, 0.5, 0.3922], ["Ga", 0.6667, 0.8333, 0.3922], ["Ga", 0.5, 0.0, 0.3922], ["Ga", 0.6667, 0.3333, 0.3922], ["Ga", 0.8333, 0.6667, 0.3922], ["Ga", 0.8333, 0.1667, 0.3922], ["N", 0.1667, 0.6667, 0.3779], ["N", 0.3333, 1.0, 0.3779], ["N", 0.1667, 0.1667, 0.3779], ["N", 0.3333, 0.5, 0.3779], ["N", 0.5, 0.8333, 0.3779], ["N", 0.5, 0.3333, 0.3779], ["N", 0.6667, 0.6667, 0.3779], ["N", 0.8333, 1.0, 0.3779], ["N", 0.6667, 0.1667, 0.3779], ["N", 0.8333, 0.5, 0.3779], ["N", 0.0, 0.8333, 0.3779], ["N", 1.0, 0.3333, 0.3779], ["H", 0.3333, 1.0, 0.3553], ["H", 0.1667, 0.1667, 0.3553], ["H", 0.3333, 0.5, 0.3553], ["H", 0.5, 0.8333, 0.3553], ["H", 0.6667, 0.6667, 0.3553], ["H", 0.6667, 0.1667, 0.3553], ["H", 0.8333, 0.5, 0.3553], ["H", 0.0, 0.8333, 0.3553], ["H", 1.0, 0.3333, 0.3553], ["Ga", 0.0017, 0.4984, 0.0024], ["Ga", 0.1665, 0.828, 0.0003], ["Ga", 0.9983, 0.9987, 0.0017], ["Ga", 0.1611, 0.3265, 0.9988], ["Ga", 0.3277, 0.6612, 0.0002], ["Ga", 0.3281, 0.1607, 0.9985], ["Ga", 0.4955, 0.4951, 0.0004], ["Ga", 0.6677, 0.8369, 0.001], ["Ga", 0.4991, 0.0031, 0.0003], ["Ga", 0.6667, 0.3309, 0.002], ["Ga", 0.8348, 0.6619, 0.0004], ["Ga", 0.8317, 0.1702, 0.9992], ["N", 0.1669, 0.6649, 0.0156], ["N", 0.3315, 0.9979, 0.0142], ["N", 0.1665, 0.164, 0.0146], ["N", 0.3302, 0.4963, 0.0141], ["N", 0.4967, 0.8322, 0.0133], ["N", 0.4972, 0.3284, 0.0135], ["N", 0.6662, 0.6657, 0.0131], ["N", 0.8329, 0.0036, 0.0144], ["N", 0.6658, 0.1654, 0.0151], ["N", 0.8318, 0.4966, 0.0157], ["N", 0.9988, 0.8299, 0.0142], ["N", 0.9979, 0.3299, 0.0147], ["Ga", 0.1671, 0.6669, 0.0582], ["Ga", 0.3331, 0.0001, 0.0574], ["Ga", 0.1674, 0.1671, 0.0575], ["Ga", 0.3324, 0.4993, 0.0573], ["Ga", 0.499, 0.8332, 0.0572], ["Ga", 0.499, 0.3321, 0.0573], ["Ga", 0.6667, 0.6665, 0.0572], ["Ga", 0.8336, 0.0013, 0.0577], ["Ga", 0.667, 0.1664, 0.058], ["Ga", 0.8332, 0.4998, 0.0583], ["Ga", 0.0, 0.8328, 0.0576], ["Ga", 0.9999, 0.3324, 0.0576], ["N", 0.0, 0.5, 0.0718], ["N", 0.1667, 0.8333, 0.0718], ["N", 0.0, 0.0, 0.0718], ["N", 0.1667, 0.3333, 0.0718], ["N", 0.3333, 0.6667, 0.0718], ["N", 0.3333, 0.1667, 0.0718], ["N", 0.5, 0.5, 0.0718], ["N", 0.6667, 0.8333, 0.0718], ["N", 0.5, 0.0, 0.0718], ["N", 0.6667, 0.3333, 0.0718], ["N", 0.8333, 0.6667, 0.0718], ["N", 0.8333, 0.1667, 0.0718], ["Ga", 0.0, 0.5, 0.1153], ["Ga", 0.1667, 0.8333, 0.1153], ["Ga", 0.0, 0.0, 0.1153], ["Ga", 0.1667, 0.3333, 0.1153], ["Ga", 0.3333, 0.6667, 0.1153], ["Ga", 0.3333, 0.1667, 0.1153], ["Ga", 0.5, 0.5, 0.1153], ["Ga", 0.6667, 0.8333, 0.1153], ["Ga", 0.5, 0.0, 0.1153], ["Ga", 0.6667, 0.3333, 0.1153], ["Ga", 0.8333, 0.6667, 0.1153], ["Ga", 0.8333, 0.1667, 0.1153], ["N", 0.1667, 0.6667, 0.1295], ["N", 0.3333, 1.0, 0.1295], ["N", 0.1667, 0.1667, 0.1295], ["N", 0.3333, 0.5, 0.1295], ["N", 0.5, 0.8333, 0.1295], ["N", 0.5, 0.3333, 0.1295], ["N", 0.6667, 0.6667, 0.1295], ["N", 0.8333, 1.0, 0.1295], ["N", 0.6667, 0.1667, 0.1295], ["N", 0.8333, 0.5, 0.1295], ["N", 0.0, 0.8333, 0.1295], ["N", 1.0, 0.3333, 0.1295], ["Ga", 0.1667, 0.6667, 0.1729], ["Ga", 0.3333, 1.0, 0.1729], ["Ga", 0.1667, 0.1667, 0.1729], ["Ga", 0.3333, 0.5, 0.1729], ["Ga", 0.5, 0.8333, 0.1729], ["Ga", 0.5, 0.3333, 0.1729], ["Ga", 0.6667, 0.6667, 0.1729], ["Ga", 0.8333, 1.0, 0.1729], ["Ga", 0.6667, 0.1667, 0.1729], ["Ga", 0.8333, 0.5, 0.1729], ["Ga", 0.0, 0.8333, 0.1729], ["Ga", 1.0, 0.3333, 0.1729], ["N", 0.0, 0.5, 0.1871], ["N", 0.1667, 0.8333, 0.1871], ["N", 0.0, 0.0, 0.1871], ["N", 0.1667, 0.3333, 0.1871], ["N", 0.3333, 0.6667, 0.1871], ["N", 0.3333, 0.1667, 0.1871], ["N", 0.5, 0.5, 0.1871], ["N", 0.6667, 0.8333, 0.1871], ["N", 0.5, 0.0, 0.1871], ["N", 0.6667, 0.3333, 0.1871], ["N", 0.8333, 0.6667, 0.1871], ["N", 0.8333, 0.1667, 0.1871], ["Ga", 0.0, 0.5, 0.2306], ["Ga", 0.1667, 0.8333, 0.2306], ["Ga", 0.0, 0.0, 0.2306], ["Ga", 0.1667, 0.3333, 0.2306], ["Ga", 0.3333, 0.6667, 0.2306], ["Ga", 0.3333, 0.1667, 0.2306], ["Ga", 0.5, 0.5, 0.2306], ["Ga", 0.6667, 0.8333, 0.2306], ["Ga", 0.5, 0.0, 0.2306], ["Ga", 0.6667, 0.3333, 0.2306], ["Ga", 0.8333, 0.6667, 0.2306], ["Ga", 0.8333, 0.1667, 0.2306], ["N", 0.1667, 0.6667, 0.2448], ["N", 0.3333, 1.0, 0.2448], ["N", 0.1667, 0.1667, 0.2448], ["N", 0.3333, 0.5, 0.2448], ["N", 0.5, 0.8333, 0.2448], ["N", 0.5, 0.3333, 0.2448], ["N", 0.6667, 0.6667, 0.2448], ["N", 0.8333, 1.0, 0.2448], ["N", 0.6667, 0.1667, 0.2448], ["N", 0.8333, 0.5, 0.2448], ["N", 0.0, 0.8333, 0.2448], ["N", 1.0, 0.3333, 0.2448], ["H", 0.3333, 1.0, 0.2674], ["H", 0.1667, 0.1667, 0.2674], ["H", 0.3333, 0.5, 0.2674], ["H", 0.5, 0.8333, 0.2674], ["H", 0.6667, 0.6667, 0.2674], ["H", 0.6667, 0.1667, 0.2674], ["H", 0.8333, 0.5, 0.2674], ["H", 0.0, 0.8333, 0.2674], ["H", 1.0, 0.3333, 0.2674], ["Lu", 0.8142, 0.6057, 0.754], ["Lu", 0.6704, 0.6747, 0.9373], ["O", 0.4345, 0.2057, 0.7288], ["O", 0.6375, 0.4949, 0.723], ["O", 0.3584, 0.2029, 0.6646], ["O", 0.6104, 0.2616, 0.8242], ["Lu", 0.4909, 0.3104, 0.9323], ["O", 0.5183, 0.0242, 0.9592], ["O", 0.4324, 0.1646, 0.8656], ["O", 0.1502, 0.3174, 0.9592], ["O", 0.819, 0.089, 0.7202], ["O", 0.8191, 0.6231, 0.9596], ["Lu", 0.9509, 0.9399, 0.8725], ["Lu", 0.1364, 0.9672, 0.937], ["Lu", 0.1897, 0.2358, 0.8697], ["O", 0.255, 0.9232, 0.8308], ["O", 0.7775, 0.9492, 0.8519], ["O", 0.5269, 0.628, 0.8471], ["Al", 0.6735, 0.0106, 0.8699], ["Lu", 0.6614, 0.6696, 0.6921], ["O", 0.8113, 0.1713, 0.9575], ["Lu", 0.1766, 0.5018, 0.69], ["O", 0.7097, 0.4434, 0.8614], ["Lu", 0.3816, 0.6811, 0.8738], ["O", 0.9095, 0.4892, 0.91], ["O", 0.4989, 0.9028, 0.8565], ["Lu", 0.8378, 0.4781, 0.6884], ["Lu", 0.8631, 0.634, 0.8871], ["Al", 0.3488, 0.3494, 0.6766], ["O", 0.7348, 0.2809, 0.7112], ["Lu", 0.3909, 0.5127, 0.805], ["O", 0.2132, 0.068, 0.7811], ["Lu", 0.0253, 0.8756, 0.6935], ["O", 0.0725, 0.3371, 0.721], ["O", 0.7058, 0.0564, 0.8028], ["O", 0.0823, 0.0675, 0.8361], ["O", 0.2793, 0.626, 0.8308], ["O", 0.1683, 0.0492, 0.8927], ["O", 0.1812, 0.4345, 0.788], ["Lu", 0.8576, 0.9556, 0.7469], ["O", 0.6683, 0.0106, 0.9105], ["O", 0.3613, 0.3444, 0.8363], ["O", 0.6068, 0.2241, 0.9084], ["O", 0.6678, 0.8272, 0.663], ["Al", 0.6512, 0.1749, 0.7965], ["O", 0.3349, 0.81, 0.9042], ["O", 0.0561, 0.0613, 0.7228], ["O", 0.3164, 0.6554, 0.9587], ["O", 0.9906, 0.992, 0.9611], ["O", 0.879, 0.909, 0.7927], ["Lu", 0.3088, 0.8331, 0.6876], ["Al", 0.1186, 0.4731, 0.8215], ["O", 0.1688, 0.8202, 0.9598], ["Lu", 0.7038, 0.7629, 0.8185], ["O", 0.8409, 0.6717, 0.6675], ["O", 0.5124, 0.7374, 0.79], ["Lu", 0.4068, 0.8558, 0.8118], ["Lu", 0.1374, 0.6566, 0.9278], ["Lu", 0.3016, 0.4708, 0.9337], ["O", 0.185, 0.5093, 0.8979], ["O", 0.4721, 0.0648, 0.7878], ["Lu", 0.3746, 0.1643, 0.8176], ["Lu", 0.6547, 0.9777, 0.6903], ["O", 0.3257, 0.6766, 0.6634], ["Lu", 0.5241, 0.4625, 0.8697], ["O", 0.8426, 0.8247, 0.9104], ["Lu", 0.9947, 0.1628, 0.6882], ["O", 0.8218, 0.1408, 0.6623], ["Al", 0.4698, 0.3753, 0.7367], ["Al", 0.6216, 0.249, 0.867], ["O", 0.994, 0.5088, 0.9624], ["Lu", 0.0607, 0.8857, 0.8067], ["Lu", 0.865, 0.0392, 0.933], ["O", 0.4952, 0.0056, 0.6635], ["O", 0.4882, 0.4827, 0.9592], ["Lu", 0.4462, 0.7713, 0.7462], ["O", 0.3406, 0.3842, 0.7142], ["O", 0.1876, 0.3354, 0.663], ["O", 0.25, 0.6605, 0.7227], ["O", 0.0709, 0.3155, 0.8423], ["O", 0.496, 0.6682, 0.9115], ["O", 0.6565, 0.5142, 0.9098], ["Lu", 0.2868, 0.9464, 0.8769], ["O", 0.4929, 0.5044, 0.6633], ["O", 0.9796, 0.4879, 0.8375], ["Lu", 0.9173, 0.1127, 0.8156], ["O", 0.6736, 0.8512, 0.9599], ["O", 0.6251, 0.8047, 0.7226], ["O", 0.1591, 0.8468, 0.6622], ["O", 0.0093, 0.4914, 0.6644], ["O", 0.8518, 0.7717, 0.7249], ["O", 0.9641, 0.1702, 0.7709], ["Lu", 0.9654, 0.3543, 0.8795], ["Lu", 0.3301, 0.0118, 0.7514], ["O", 0.2851, 0.7973, 0.7709], ["O", 0.3218, 0.1456, 0.9572], ["O", 0.7509, 0.1944, 0.8639], ["O", 0.9625, 0.5463, 0.7309], ["O", 0.0038, 0.0069, 0.6623], ["O", 0.1684, 0.8482, 0.7228], ["O", 0.8875, 0.7537, 0.8452], ["O", 0.3997, 0.3784, 0.7713], ["O", 0.0129, 0.7085, 0.7773], ["O", 0.7801, 0.3362, 0.7799], ["Al", 0.6598, 0.1536, 0.9379], ["O", 0.9819, 0.1599, 0.8941], ["Lu", 0.1717, 0.2625, 0.7541], ["Lu", 0.796, 0.4739, 0.8176], ["Lu", 0.8803, 0.2914, 0.7431], ["O", 0.0794, 0.7828, 0.8997], ["O", 0.7081, 0.5892, 0.7956], ["Lu", 0.4882, 0.8381, 0.9367], ["Lu", 0.5363, 0.1911, 0.6901], ["Al", 0.8375, 0.4797, 0.9465], ["O", 0.6813, 0.3273, 0.9595], ["Al", 0.1257, 0.6983, 0.7473], ["O", 0.6646, 0.3529, 0.6607], ["O", 0.4737, 0.9562, 0.7208], ["O", 0.3605, 0.3564, 0.9018]]}, "definitions": "The barrier for holes is the channel's valence edge less the insulator's, and that for electrons is the insulator's conduction edge less the channel's. By our own rule, the glass's valence edge passes over one filled level for every 20 anions, which in oxides usually puts it 0.2 to 0.7 eV under the highest, and with nitrogen can put it further. Its conduction edge passes over up to as many empty levels that are spread over fewer than ten atoms.", "run_times": ["r²SCAN and HSE06 on the channel's crystal (4 atoms): 11 s on 16 vCPUs (Intel Xeon).", "melt, quench and vibrations of the glass with PET-MAD, 6 runs (100 atoms): 1,781 to 4,640 s each on 4 vCPUs (AMD EPYC).", "r²SCAN relaxation of the glass in the DFT code, 6 runs (100 atoms): 194 to 373 s each on 16 vCPUs (Intel Xeon).", "levels of the glass in the DFT code, once with HSE06 and twice with dielectric-dependent PBE0, 6 runs (100 atoms): 398 to 687 s each on 16 vCPUs (AMD EPYC, Intel Xeon).", "melt and quench of the insulator on the channel with PET-MAD, 10 runs (287 atoms): 598 to 5,746 s each on 16 vCPUs (AMD EPYC, Intel Xeon).", "r²SCAN relaxation of the stack in the DFT code, 10 runs (377 atoms): 467 to 1,659 s each on 16 vCPUs (AMD EPYC, Intel Xeon)."]}